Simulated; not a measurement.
{"formula": "BaMgVF7", "space_group": "P2_1/c", "property": "effective masses", "method": {"name": "r²SCAN+U without spin–orbit coupling or phonons, as the bare bands' conductivity masses, averaged over each edge's carriers at 300 K", "program": "The DFT code and BoltzTraP2 26.3.1"}, "notes": ["A carrier's mass is the harmonic mean over directions.", "The distance to the next band is the least at one k-point, among the states within 0.1 eV of the edge.", "A density-of-states mass is that of one band with both spins which would hold as many carriers.", "The moments are held in their order, which a real crystal may have lost at 300 K. Another order, even of nearly the same energy, can halve or double a heavy mass.", "Values are capped at 50 mₑ. A heavier mass is only rough, and the interpolation's noise can make it far too light.", "These masses can depend strongly on the U, and with the same U two codes differed by a quarter in one of our tests. Real carriers in such a crystal may hop as small polarons, which are left out.", "Coordinates of k are in the reciprocal axes of the conventional cell.", "The remaining notes are on the crystal's structure and ground state.", "In our tests on five chlorides and bromides, the gap in r²SCAN with a U was up to 1.5 eV too narrow. We have tested no fluoride, whose gap may be several eV too narrow.", "r²SCAN+U can choose the wrong magnetic order, or give one to a crystal that really has none."], "caution": "Some of these results are doubtful; see the notes after them.", "values": {"electron_mass_mₑ": "over 50", "electron_masses_by_direction_mₑ": {"along b": "over 50", "at 8° from the normal to the ab plane": "over 50", "at 8° from a": "over 50"}, "electron_density_of_states_mass_mₑ": 30, "effective_density_of_conduction_states_at_300_K_per_cm3": 4.1e+21, "conduction_bottom_at": "zone-boundary point k = (0.5, 0, 0)", "distance_to_the_next_conduction_band_of_its_spin_eV": 0.0, "distance_to_the_conduction_bottom_of_the_other_spin_eV": 1.25, "hole_mass_mₑ": "over 50", "hole_masses_by_direction_mₑ": {"at 4° from c": "over 50", "along b": "over 50", "at 4° from the normal to the bc plane": "over 50"}, "hole_density_of_states_mass_mₑ": 26, "effective_density_of_valence_states_at_300_K_per_cm3": 3.2e+21, "valence_top_at": "zone-boundary point k = (0.5, 0, 0)", "distance_to_the_next_valence_band_of_its_spin_eV": 0.0, "distance_to_the_valence_top_of_the_other_spin_eV": 2.76}, "structure": {"cell": {"a": 5.581, "b": 9.825, "c": 9.559, "beta": 93.16}, "sites": [["Ba", "4e", 0.2331, 0.1801, 0.0006], ["Mg", "4e", 0.1926, 0.6044, 0.8108], ["V", "4e", 0.3058, 0.613, 0.1876], ["F", "4e", 0.0214, 0.7175, 0.2524], ["F", "4e", 0.1121, 0.5405, 0.6269], ["F", "4e", 0.1303, 0.047, 0.6303], ["F", "4e", 0.241, 0.6907, 0.0015], ["F", "4e", 0.3804, 0.0512, 0.3746], ["F", "4e", 0.3864, 0.5454, 0.3678], ["F", "4e", 0.4704, 0.719, 0.7453]], "relaxed_in": "r²SCAN+U (U = 1 eV on V)", "starting_structure": "a calculated one from the Materials Project"}, "ground_state": {"method": "r²SCAN+U", "program": "dft", "energy_above_hull_meV_per_atom": 8, "magnetic_order": "ferromagnetic", "kind_of_order_is_decided_in_this_method": false}, "notes_on_the_results": {"notes": ["Electrons, whose edge lies at the zone-boundary point k = (0.5, 0, 0): 330 mₑ along b, 390 at 8° from the normal to the ab plane and 1400 at 8° from a, with a harmonic mean of 480. Their density-of-states mass, that of one band with both spins which would hold as many carriers as all their valleys do, is 29.7 mₑ. At the edge's own wavevector, the next band of its spin lies 0.02 eV higher. Among the states within 0.1 eV of the edge, that vertical distance falls to zero. The other spin's edge lies about 1.25 eV higher.", "Holes, whose edge lies at the zone-boundary point k = (0.5, 0, 0): 61 mₑ at 4° from c, 190 along b and 430 at 4° from the normal to the bc plane, with a harmonic mean of 130. Their density-of-states mass, that of one band with both spins which would hold as many carriers as all their valleys do, is 25.6 mₑ. At the edge's own wavevector, the next band of its spin lies 0.02 eV lower. Among the states within 0.1 eV of the edge, that vertical distance falls to zero. The other spin's edge lies about 2.76 eV lower.", "The gap of these bands, 1.83 eV, is well under HSE06's, 3.66, but HSE06 can overstate the gaps of such compounds, so either may be the nearer.", "The interpolation failed our checks on a uniform k-mesh of 108 points, so these masses are from one of 270, with any finer points near the band edges.", "A check of the slopes at some points suggests that the interpolation makes the electrons about 9% too light.", "The remaining notes are on the crystal's structure and ground state.", "The magnetic order is undecided, since the lowest states are too close to rank with confidence."], "on_the_method": {"known_error": "We have no test on magnets or on bands as narrow as its electrons' and holes', whose masses depend strongly on the functional and the U, and whose real carriers often hop as small polarons."}}, "run_times": {"this_property": ["r²SCAN+U single point with band energies, 10 runs (40 atoms, 84 k-points, spin-polarised): from 37 s (bands at 2 k-points) to 4.5 min (bands at 320 k-points) on 16 vCPUs (AMD EPYC), summing to 23 min.", "BoltzTraP2, band interpolation and Boltzmann transport, 2 runs (40 atoms, 12 bands): 4 s (38 irreducible k-points) and 4 s (181 irreducible k-points) on 4 vCPUs (Intel Xeon).", "Together these used 6.1 vCPU-hours."]}}